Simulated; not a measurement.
{"formula": "Zr4CoCuAs2", "space_group": "Pm", "property": "magnetic moments under pressure", "method": {"name": "r²SCAN, from cells of slightly less and more volume with the shape and atoms relaxed, at 0 K", "program": "dft", "known_error": "In our tests of r²SCAN on three strongly magnetic metals, the net moment's fall with pressure was within 12% of the measured one in two of them, but three times too small in YFe₂, and in 29 crystals whose d ln m/d ln V was 1 or more, another meta-GGA found no magnetic order in half, and typically differed by a factor of two in the rest."}, "notes": ["The remaining notes are on the crystal's structure and ground state.", "r²SCAN puts the magnetic metals Cr, Fe and Co too low in energy beside many of their compounds, so one that has been made can seem unstable, most of all where that element is among its competing phases."], "caution": "The crystal's structure or ground state is in some doubt; see the notes after the results.", "structure": {"cell": {"a": 5.346, "b": 3.722, "c": 7.639, "beta": 109.75}, "sites": [["Zr", "1a", 0, 0, 0], ["Zr", "1a", 0.4884, 0, 0.5035], ["Zr", "1b", 0.0742, 0.5, 0.6571], ["Zr", "1b", 0.5511, 0.5, 0.1349], ["Co", "1a", 0.4056, 0, 0.8729], ["Cu", "1b", 0.1441, 0.5, 0.2833], ["As", "1a", 0.913, 0, 0.3661], ["As", "1b", 0.6417, 0.5, 0.7847]], "relaxed_in": "r²SCAN", "starting_structure": "a calculated one from the Open Quantum Materials Database"}, "values": {"log_moment_slope_with_log_volume": 2.93, "hydrostatic_bulk_modulus_GPa": 140}, "ground_state": {"method": "r²SCAN", "program": "dft", "energy_above_hull_meV_per_atom": 29, "magnetic_order": "antiferromagnetic"}, "notes_on_the_results": {"notes": ["With 2% less and more volume (steps of 0.02 in ln V), and the shape and atoms relaxed, in the same magnetic order, the pressure changes by +2.91 and −2.67 GPa, which is a bulk modulus of 140 GPa. Each 1% of volume changes a by 0.30%, b by 0.30% and c by 0.36%, and the angles too.", "The integral of the spin density's size, which is 0.23 μB per atom, changes by −6.12% when squeezed and by +5.60% when stretched, so d ln m/d ln V is 2.93.", "The remaining notes are on the crystal's structure and ground state.", "Only some starts reach its moments, and DFT often gives such a metal moments that the real one lacks, so this one's may not be real."]}, "run_times": {"this_property": ["r²SCAN relaxation in a fixed cell, 7 runs (16 atoms, 384 k-points, spin-polarised): from 2.1 min (2 steps) to 3.8 min (4 steps) on 16 vCPUs (AMD EPYC), summing to 21 min."]}}